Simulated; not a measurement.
{"formula": "Co3O5F", "space_group": "P2/m", "property": "magnetic moments under pressure", "method": {"name": "r²SCAN+U (U = 2.3 eV on Co), from cells of slightly less and more volume with the shape and atoms relaxed, at 0 K", "program": "dft", "known_error": "In our tests of r²SCAN on three strongly magnetic metals, the net moment's fall with pressure was within 12% of the measured one in two of them, but three times too small in YFe₂, and in 29 crystals whose d ln m/d ln V was 1 or more, another meta-GGA found no magnetic order in half, and typically differed by a factor of two in the rest."}, "notes": ["The remaining notes are on the crystal's structure and ground state.", "r²SCAN+U can choose the wrong magnetic order, or give one to a crystal that really has none."], "caution": "The crystal's structure or ground state is in some doubt; see the notes after the results.", "structure": {"cell": {"a": 4.396, "b": 2.843, "c": 12.607, "beta": 91.27}, "sites": [["Co", "1a", 0, 0, 0], ["Co", "1h", 0.5, 0.5, 0.5], ["Co", "2m", 0.0197, 0, 0.6608], ["Co", "2n", 0.4824, 0.5, 0.8394], ["O", "2m", 0.3262, 0, 0.4264], ["O", "2m", 0.3317, 0, 0.7601], ["O", "2m", 0.3373, 0, 0.0887], ["O", "2n", 0.1582, 0.5, 0.9257], ["O", "2n", 0.1796, 0.5, 0.5894], ["F", "2n", 0.1683, 0.5, 0.2596]], "relaxed_in": "r²SCAN+U (U = 2.3 eV on Co)", "starting_structure": "a calculated one from the Materials Project"}, "values": {"log_moment_slope_with_log_volume": 2.58, "hydrostatic_bulk_modulus_GPa": 193}, "ground_state": {"method": "r²SCAN+U", "program": "dft", "energy_above_hull_meV_per_atom": 171, "magnetic_order": "ferromagnetic"}, "notes_on_the_results": {"notes": ["With 2% less and more volume (steps of 0.02 in ln V), and the shape and atoms relaxed, in the same magnetic order, the pressure changes by +4.09 and −3.64 GPa, which is a bulk modulus of 193 GPa. Each 1% of volume changes a by 0.17%, b by 0.26% and c by 0.57%, and the angles too.", "The integral of the spin density's size, which is 0.31 μB per atom, changes by −4.71% when squeezed and by +5.62% when stretched, so d ln m/d ln V is 2.58. The net moment doesn't change.", "The remaining notes are on the crystal's structure and ground state.", "The crystal comes out as a metal with its U, which suits insulators: a U favours moments, and an order of charges or orbitals that would open a gap can be missed."]}, "run_times": {"this_property": ["r²SCAN+U relaxation in a fixed cell, 7 runs (18 atoms, 546 k-points, spin-polarised): from 84 s (4 steps) to 2.7 min (5 steps) on 16 vCPUs (Intel Xeon), summing to 14 min."]}}